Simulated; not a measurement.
{"formula": "Ca4SbI5", "space_group": "C2/m", "property": "effective masses", "method": {"name": "r²SCAN+rVV10 without spin–orbit coupling or phonons, as the bare bands' conductivity masses, averaged over each edge's carriers at 300 K", "program": "The DFT code and BoltzTraP2 26.3.1", "known_error": "In our tests against HSE06 with spin–orbit coupling, r²SCAN's mean masses were 8% off for the electrons of 12 semiconductors and 13% off for the holes of nine, which were mostly too light."}, "notes": ["A carrier's mass is the harmonic mean over directions.", "The distance to the next band is the least at one k-point, among the states within 0.1 eV of the edge.", "Spin–orbit coupling on its heavy atoms can change the masses markedly.", "Coordinates of k are in the reciprocal axes of the conventional cell.", "The remaining notes are on the crystal's structure and ground state.", "The gap of a halide in r²SCAN+rVV10 is typically 25 to 35% too narrow, by our tests."], "structure": {"cell": {"a": 19.523, "b": 4.499, "c": 8.879, "beta": 104.1}, "sites": [["Ca", "4i", 0.1616, 0, 0.0948], ["Ca", "4i", 0.4963, 0, 0.7616], ["Sb", "2a", 0, 0, 0], ["I", "2c", 0, 0, 0.5], ["I", "4i", 0.3308, 0, 0.1599], ["I", "4i", 0.3296, 0, 0.6576]], "relaxed_in": "r²SCAN+rVV10", "starting_structure": "a calculated one from the Alexandria database"}, "values": {"electron_mass_mₑ": 0.47, "electron_masses_by_direction_mₑ": {"along b": 0.31, "along c": 0.38, "normal to the bc plane": 2.2}, "electron_density_of_states_mass_mₑ": 0.74, "effective_density_of_conduction_states_at_300_K_per_cm3": 1.6e+19, "conduction_bottom_at": "zone-boundary point k = (1, 0, 0)", "distance_to_the_next_conduction_band_eV": 0.56, "hole_mass_mₑ": 0.78, "hole_masses_by_direction_mₑ": {"along b": 0.28, "at 9° from c": 5.4, "at 9° from the normal to the bc plane": 11}, "hole_density_of_states_mass_mₑ": 1.7, "effective_density_of_valence_states_at_300_K_per_cm3": 5.6e+19, "valence_top_at": "Γ", "distance_to_the_next_valence_band_eV": 0.47}, "ground_state": {"method": "r²SCAN+rVV10", "program": "dft", "energy_above_hull_meV_per_atom": 6, "magnetic_order": "none"}, "run_times": {"this_property": ["r²SCAN+rVV10 single point with band energies, 6 runs (10 atoms, 24 k-points): from 14 s (bands at 320 k-points) to 48 s (bands at 269 k-points) on 16 vCPUs, summing to 2.9 min.", "BoltzTraP2, band interpolation and Boltzmann transport (10 atoms, 3 bands, 740 irreducible k-points): 28 s on 4 vCPUs (AMD EPYC).", "Together these used 48 vCPU-minutes."]}}